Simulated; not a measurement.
{"formula": "SrAlSb2", "space_group": "C2/c", "property": "band gap", "method": {"name": "HSE06, without phonons or spin–orbit coupling, but for the values that name the coupling", "program": "dft", "known_error": "In our tests on 27 semiconductors to which it gave under 1 eV, HSE06 missed the measured gap by 0.2 eV on average."}, "notes": ["HSE06's band edges were sought on its k-mesh, at points where the ground state's bands lie at or near their edges, and where its own levels pointed to a narrower gap. So a place that symmetry doesn't fix is usually taken from those bands, and is only rough.", "The change that spin–orbit coupling makes to the gap is from HSE06 made self-consistent with it.", "Coordinates of k are in the reciprocal axes of the conventional cell."], "structure": {"cell": {"a": 11.101, "b": 12.896, "c": 15.369, "beta": 109.96}, "sites": [["Sr", "8f", 0.0262, 0.2067, 0.3825], ["Sr", "8f", 0.2056, 0.4613, 0.1311], ["Al", "8f", 0.0616, 0.1551, 0.6455], ["Al", "8f", 0.1752, 0.4088, 0.8338], ["Sb", "4e", 0, 0.4433, 0.25], ["Sb", "4e", 0, 0.9794, 0.25], ["Sb", "8f", 0.119, 0.2881, 0.9587], ["Sb", "8f", 0.138, 0.0269, 0.5377], ["Sb", "8f", 0.2444, 0.292, 0.7155]], "relaxed_in": "r²SCAN+rVV10", "starting_structure": "a calculated one from the Alexandria database"}, "values": {"band_gap_eV": 0.89, "gap_type": "indirect", "valence_top_at": "zone-boundary point k = (0.5, 0.5, 0)", "conduction_bottom_at": "near k = (0, 0.35, 0)", "least_direct_gap_eV": 1.0, "least_direct_gap_at": "Γ", "band_gap_with_spin_orbit_eV": 0.85, "least_direct_gap_with_spin_orbit_eV": 0.93}, "ground_state": {"method": "r²SCAN+rVV10", "program": "dft", "energy_above_hull_meV_per_atom": 102, "band_gap_eV": 0.61, "band_gap_with_spin_orbit_eV": 0.59, "magnetic_order": "none"}, "run_times": {"this_property": ["HSE06 single point with band energies, 2 runs (32 atoms, 9 k-points): 39 s (bands at 2 k-points) and 64 s (bands at 7 k-points) on 32 vCPUs (Intel Xeon).", "HSE06+SOC single point with band energies (32 atoms, 9 k-points, bands at 2 k-points): 4.4 min on 32 vCPUs (Intel Xeon).", "Together these used 3.2 vCPU-hours."]}}